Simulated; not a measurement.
{"fragment": "CH3", "formula": "CH3", "face": "CoSi(100)", "about": "Part of a network of reactions for the thermal atomic layer deposition of CoSi on itself. The slab was cut from the crystal at rev-vdW-DF2's lattice (a = 4.419 Å), and is 7.5 Å thick, with its lowest 50% of atoms held and Co and Si outermost. In rev-vdW-DF2 it had the lowest surface energy, by only 1 to 3%, of 29 endings of 6 low-index faces that aren't polar, each in its smallest cell, at chemical potentials midway between those of the film's equilibria with its two neighbouring solids. In rev-vdW-DF2's tests of this slab with Cl, CO and an adatom, a finer k-mesh than the energies' moved an energy of adsorption by up to 0.008 eV (0.5%), a wider cell (where the site was the same) by 0.005 eV (0.3%), and more held layers by 0.01 eV (0.7%), where the percentages are of those energies' mean size. The clean slab has no moment in rev-vdW-DF2, but r²SCAN+rVV10 has a magnetic state that is 20 meV an atom lower, which isn't used.", "method": "Plane-wave PAW DFT. rev-vdW-DF2 made the structures and vibrations, from starts that learned potentials proposed, and r²SCAN+rVV10, optB88-vdW and RPBE are single points on those structures. optB88-vdW is close kin to rev-vdW-DF2, so their agreement shows little, and RPBE has no dispersion, so it binds large fragments too weakly. A star marks what is adsorbed. Each fragment is alone in its cell on a clean face, where a film that grows is crowded and rough. Energies are electronic, with no zero-point energy unless they say so. The slab is Co48Si48, with its lowest 48 atoms held, in a cell of 1.17 nm² by 22.5 Å, with a dipole correction. Its k-mesh is 2×2 shifted for structures and 3×3 for energies, which are extrapolated from a Gaussian smearing of 0.2 eV. Each energy had a search for lower electronic states. rev-vdW-DF2's also tested for a magnet, and the other methods have spin only where it found one. Free molecules and solids were relaxed in rev-vdW-DF2 too, in cells and meshes of their own, and each method has one cutoff for them and the slab. Atoms count as bonded within 1.22 times the sum of their covalent radii plus 0.1 Å, and hollows of different stacking aren't told apart. Wavenumbers are with the slab held still, so by the reduced mass the stretch of a bond to one of its atoms is too low, by up to about half where that atom is much the lighter.", "search": "The learned potential PET-MAD relaxed 32 starts, which were made by docking it at random sites. It then tried 16 changes to the lowest. Another learned potential relaxed 96 more starts. DFT relaxed 5 of the proposed structures.", "known_errors": ["Against 9 binding energies of H, O and small molecules on Ru, Rh and Ir, derived from measurements, the mean absolute error was 0.33 eV (29% of the mean size) in rev-vdW-DF2, 0.49 (43%) in r²SCAN+rVV10, 0.33 (29%) in optB88-vdW and 0.29 (25%) in RPBE. In rev-vdW-DF2, all of them were too strong. RPBE's error is mostly that of NH₃ and two alkanes, which it binds too weakly or not at all. In rev-vdW-DF2, 7 differences between them of over 0.2 eV (0.61 on average) were 25% off, and 100% had the right sign. So rev-vdW-DF2 missed our pass mark (0.2 eV and 25%, with differences under 50% off and 85% right in sign). Trends between faces are barely tested. No measured case had a halogen, a precursor or a large ligand, or was on Mo or a compound.", "A random 75 early fragments were searched again, about three times as hard and from another seed. In rev-vdW-DF2 that found a state over 0.1 eV lower (3% of a mean formation energy) in 6 of them, by at most 0.8 eV. The larger ones among them had had about 50 to 65 starts on PET-MAD, where later ones have 112."], "adsorption_energy_eV": {"reaction": "CH3(g) → CH3*", "unpaired_electrons_in_the_gas": 1, "rev-vdW-DF2": -2.3, "r²SCAN+rVV10": -2.27, "optB88-vdW": -2.23, "RPBE": -1.78, "range": "0.52 eV, 24% of their mean size (0.07 eV without RPBE)", "signs": "agree"}, "formation_energy_eV": {"reaction": "CH4(g) → CH3* + 0.5 H2(g)", "rev-vdW-DF2": 0.16, "r²SCAN+rVV10": 0.07, "optB88-vdW": 0.18, "RPBE": 0.59, "range": "0.52 eV, 208% of their mean size (0.11 eV without RPBE)", "signs": "agree"}, "desorption": {"about": "Whole, by detailed balance with an ideal gas, assuming that every collision sticks with no barrier, on 15 sites a nm². It may react sooner. The adsorbate's atoms vibrate harmonically on a rigid slab, with imaginary modes and those under 50 cm⁻¹ raised to that, which understates the entropy of what is loosely bound.", "°C": [200, 300, 400], "rev-vdW-DF2_zero_point_change_on_adsorbing_eV": 0.15, "free_energy_of_adsorption_at_10_Pa_eV": {"rev-vdW-DF2": [-1.03, -0.78, -0.53], "r²SCAN+rVV10": [-1.0, -0.75, -0.51], "optB88-vdW": [-0.97, -0.72, -0.47], "RPBE": [-0.51, -0.27, -0.02]}, "log10_rate_constant_per_s": {"rev-vdW-DF2": [-6.6, -2.6, 0.2], "r²SCAN+rVV10": [-6.4, -2.4, 0.4], "optB88-vdW": [-6.0, -2.0, 0.7], "RPBE": [-1.1, 1.9, 4.1], "range": [5.5, 4.5, 3.9], "range_without_RPBE": [0.6, 0.6, 0.5]}}, "in_rev-vdW-DF2": {"bonded": "C to 1 Co and 1 Si; H to 1 Co", "bonds_to_the_slab_Å": {"C1–Si(s)": [1.93], "C1–Co(s)": [2.35], "H2–Co(s)": [1.84]}, "own_bonds_Å": {"C1–H2": 1.15, "C1–H3": 1.1, "C1–H4": 1.1}, "bader_charge_e": -0.63, "bader_charges_e": {"C1": -0.69, "H2": -0.02, "H3": 0.04, "H4": 0.04}, "work_function_eV": {"clean": 4.79, "with_it": 4.56}, "d_band_centre_of_the_bonded_atoms_when_clean_eV": -1.05, "largest_move_of_a_slab_atom_Å": 0.11, "wavenumbers_cm-1": "146 192 304 493 720 760 1274 1290 1428 2441 2964 3035", "poses_and_their_eV_above_it_on_the_structures_mesh": [["C to 1 Co and 1 Si; H to 1 Co", 0.0], ["C to 1 Co and 1 Si; H to 1 Co", 0.04], ["C to 1 Co", 0.33]], "structure_Å": "C1 0.00 0.00 1.79; H2 -0.44 1.06 1.78; H3 -0.78 -0.61 2.25; H4 0.88 0.09 2.45; Si(s) 0.60 -0.74 0.11; Co(s) -0.47 1.41 -0.02"}, "run_times": ["a search for a fragment's poses with the learned potential PET-MAD (100 atoms): 134 s on 16 vCPUs (AMD EPYC).", "relaxations with a learned potential, and not DFT (100 atoms): 11 s on one shared H100.", "rev-vdW-DF2 relaxation of a slab, 6 runs (96 to 100 atoms): 26 to 172 s each on 16 vCPUs (AMD EPYC).", "rev-vdW-DF2 single point on a slab, with a search for lower electronic states, 3 runs (96 to 100 atoms): 20 to 386 s each on 16 vCPUs (AMD EPYC).", "r²SCAN+rVV10 single point on a slab, with a search for lower electronic states, 2 runs (96 to 100 atoms): 140 to 250 s each on 16 vCPUs (AMD EPYC).", "optB88-vdW single point on a slab, with a search for lower electronic states, 2 runs (96 to 100 atoms): 38 to 73 s each on 16 vCPUs (AMD EPYC).", "RPBE single point on a slab, with a search for lower electronic states, 2 runs (96 to 100 atoms): 33 to 53 s each on 16 vCPUs (AMD EPYC).", "rev-vdW-DF2 force constants of an adsorbate by finite differences in the DFT code (100 atoms): 471 s on 16 vCPUs (AMD EPYC)."]}